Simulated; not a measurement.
{"formula": "Rb7NaGe8", "space_group": "Pa-3", "property": "Bader charges", "method": {"name": "r²SCAN, with Bader's analysis of the density", "program": "our DFT code", "known_error": "In our tests on over 100 crystals, our DFT code's and VASP's mean charges of an element differed by 0.01 e in the median, and by about 0.3 e at most, in perchlorates, where our DFT code's match a calculation with all the electrons."}, "notes": ["Sites are numbered by element in the order of the structure's list, and are given only where an element's atoms differ by 0.05 e or more.", "A Bader charge is not an oxidation state: in a salt it's usually smaller, and in an alloy it also counts how the atoms share the space.", "Our own script averages the atoms' charges, and gives any maximum of the density on a bond between two like atoms of a non-metal or metalloid to those atoms.", "The remaining notes are on the crystal's structure and ground state.", "The gap in r²SCAN is typically 20 to 30% too narrow, by our tests."], "values": {"mean_charges_e": {"Rb": 0.74, "Na": 0.78, "Ge": -0.75}, "charges_of_unlike_sites_e": {"Rb1": 0.79, "Rb2": 0.74, "Ge1": -0.66, "Ge2": -0.78}, "mean_basin_volumes_Å3": {"Rb": 33.0, "Na": 10.5, "Ge": 41.4}}, "structure": {"cell": {"a": 13.206}, "sites": [["Rb", "4a", 0, 0, 0], ["Rb", "24d", 0.0416, 0.2257, 0.3137], ["Na", "4b", 0.5, 0.5, 0.5], ["Ge", "8c", 0.2989, 0.2989, 0.2989], ["Ge", "24d", 0.0574, 0.705, 0.9258]], "relaxed_in": "r²SCAN", "starting_structure": "a calculated one from the Materials Project"}, "ground_state": {"method": "r²SCAN", "program": "our DFT code", "energy_above_hull_meV_per_atom": 0, "magnetic_order": "none"}, "run_times": {"this_property": ["Our DFT code, r²SCAN single point with Bader charges (64 atoms, 3×3×3 k-mesh): 56 s on 16 vCPUs (Intel Xeon)."]}}